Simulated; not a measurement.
{"formula": "Li7NbO6", "space_group": "R3", "property": "band gap's change with temperature", "method": {"name": "the non-adiabatic theory of Allen, Heine and Cardona, with r²SCAN's electrons and harmonic phonons from displaced atoms in a supercell, and a learned potential's thermal expansion", "program": "VASP 6.6.1, with our DFT code for the Born charges, the electronic permittivity and the expansion's effect on the gap; UPET 0.3.1 for the learned potentials; phonopy 4.13.0 to test the phonons; and our own scripts for the force constants, the longest polar waves, Fröhlich's estimate and the expansion", "known_error": "In our tests on tetrahedral group IV, III–V and II–VI semiconductors, 12 slopes near 300 K were typically 12% off measurement, mostly too gentle, and 15 zero-point shifts 40% off (most against the values in Miglio et al., arXiv:2011.12765), mostly too large in size, but other crystals may err far more: in LiH the method missed nearly all of the gap's measured fall from 0 to 300 K."}, "notes": ["Each shift, and each change of the cell, is from the static crystal, whose atoms are at rest. A band edge's shift is positive upward in energy. The edges' wave vectors are the ground state's, and a real or warm crystal may order its valleys otherwise. Excitons, spin–orbit coupling and the phonons' anharmonicity are left out.", "The thermal expansion is by the quasi-harmonic approximation to first order, in the learned potential PET-OMAD, on a structure that the potential relaxed and DFT didn't. Its strains are put on the cell that is given, and DFT gives their effect on the gap.", "Such potentials' expansions are typically 10 to 20% off measurement, and sometimes far more, and they often err on which axis expands more.", "The phonons were calculated in one supercell, of 112 atoms and with one wave vector for its electrons, and interpolated to a mesh of 16×16×16, with a correction for longer polar waves.", "A broadening of the levels by 20 meV leaves the polar phonons' part of the slope unsure by about 20%, and usually too steep.", "The interpolation has the atoms' dipoles but not their quadrupoles, which overstates the piezoelectric coupling to sound, and can steepen the gap's fall by a few hundredths of a meV/K.", "Fröhlich's binding, αħω, is what the field of the polar phonons alone would give a carrier at its band edge, and is only for comparison. Its mass is the square of the mean of √m over directions and over the edge's bands, a polar phonon's energy from the edge.", "A band edge's k is in the reciprocal vectors of the cell that is given.", "The gap at 300 K is the ground state's gap plus the shift, so it has that gap's error.", "The remaining notes are on the crystal's structure and ground state.", "In a wide-gap oxide of Ti, V, Nb, Ta, Mo or W, the gap in r²SCAN is typically 0 to 15% below the measured edge of absorption, by our tests."], "caution": "Some of these results are doubtful; see the notes after them.", "values": {"slope_at_300_K_meV_per_K": -0.84, "zero_point_shift_meV": -887, "shift_at_300_K_meV": -1008, "change_from_0_to_300_K_meV": -121, "band_gap_at_300_K_in_r²SCAN_eV": 3.26, "by_vibrations_at_a_fixed_lattice": {"slope_at_300_K_meV_per_K": -0.77, "zero_point_shift_meV": -860, "shift_at_300_K_meV": -970}, "by_thermal_expansion": {"slope_at_300_K_meV_per_K": -0.07, "zero_point_shift_meV": -27, "shift_at_300_K_meV": -38}, "valence_edge_at_a_fixed_lattice": {"at": "Γ", "slope_at_300_K_meV_per_K": 0.44, "zero_point_shift_meV": 369, "shift_at_300_K_meV": 435}, "conduction_edge_at_a_fixed_lattice": {"at": "the zone-boundary point k = (0.5, 0, 0.5)", "slope_at_300_K_meV_per_K": -0.33, "zero_point_shift_meV": -491, "shift_at_300_K_meV": -535}, "frohlich_coupling": {"hole": 4.4, "electron": 5.9}, "frohlich_binding_meV": {"hole": 367, "electron": 498}, "frohlich_mass_m_e": {"hole": 2.4, "electron": 4.4}, "mean_electronic_permittivity": 3.4, "mean_static_permittivity": 13.1, "mean_polar_phonon_meV": 84, "mean_phonon_meV": 52, "rms_displacement_along_one_axis_pm": {"Li": {"0 K": 8.0, "300 K": 10.5}, "O": {"0 K": 5.6, "300 K": 7.9}, "Nb": {"0 K": 3.3, "300 K": 6.2}}, "volume_change_in_a_learned_potential_percent": {"0 K": 1.84, "300 K": 2.6}, "axes_change_at_300_K_in_a_learned_potential_percent": {"a": 1.09, "c": 0.4}}, "structure": {"cell": {"a": 5.516, "c": 14.576}, "sites": [["Li", "3a", 0, 0, 0], ["Li", "9b", 0.0065, 0.3886, 0.4619], ["Li", "9b", 0.0151, 0.7278, 0.5645], ["Nb", "3a", 0, 0, 0.3477], ["O", "9b", 0.0486, 0.6771, 0.095], ["O", "9b", 0.0549, 0.3531, 0.932]], "relaxed_in": "r²SCAN", "starting_structure": "a calculated one from the Materials Project"}, "ground_state": {"method": "r²SCAN", "program": "our DFT code", "energy_above_hull_meV_per_atom": 39, "band_gap_eV": 4.27, "magnetic_order": "none"}, "notes_on_the_results": {"notes": ["A second learned potential, PET-MAD, gives its own expansion, likewise of a structure that it relaxed, which moves the gap by −26 meV at 0 K and −35 meV at 300 K, with a slope of −0.063 meV/K.", "Halving that mesh moves the shifts at 0 and 300 K by 1 and 1 meV, and the slope by 0.01 meV/K.", "An electron couples so strongly that it may well trap itself, which this theory leaves out.", "In VASP's runs for the vibrations, the gap between the wave vectors of the ground state's edges is 4.28 eV before any shift."]}, "run_times": {"this_property": ["Our DFT code, r²SCAN single point, 8 runs (14 atoms): from 6 s (4×4×4 k-mesh) to 17 s (7×7×7 k-mesh) on 4 vCPUs (AMD EPYC), summing to 1.7 min.", "Our DFT code, r²SCAN DFPT permittivity and Born charges with their ground state (14 atoms, 4×4×4 k-mesh, further k-points of its own for the field's response): 9 s on 16 vCPUs (AMD EPYC).", "The learned potential PET-OMAD, relaxation, and quasi-harmonic phonons in supercells (14-atom unit cell): 1.7 min on 4 vCPUs (AMD EPYC).", "Our DFT code, r²SCAN single point with band energies, 7 runs (14 atoms, 4×4×4 k-mesh): from 8 s (bands at 48 k-points) to 12 s (bands at 54 k-points) on 4 vCPUs (AMD EPYC), summing to 69 s.", "The learned potential PET-MAD, relaxation, and quasi-harmonic phonons in supercells (14-atom unit cell): 2.3 min on 4 vCPUs (AMD EPYC).", "Our DFT code, r²SCAN single point with band energies, 3 runs (14 atoms, 4×4×4 k-mesh): from 11 s (bands at 10 k-points) to 11 s (bands at 19 k-points) on 4 vCPUs (AMD EPYC), summing to 33 s."]}}